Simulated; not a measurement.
{"formula": "Ca2Cu6Ge5", "space_group": "I4/mmm", "property": "orbital make-up of the electronic states", "method": {"name": "r²SCAN, with Löwdin's projections of the states", "program": "our DFT code", "known_error": "In our tests on 61 crystals, our DFT code and VASP agreed within 0.05 eV on a centre and 1 point on a share nine times in ten, but another choice of orbitals often changes a share by 10 to 60% of itself, and typically moves a centre by 0.1 eV, or by 0.3 for an early metal's d and 0.7 for a metal's p."}, "notes": ["Our DFT code projects the states on free atoms' orbitals, made orthogonal by Löwdin's method, and our own script averages over energy, so counts and shares are approximate.", "A shell's centre is the mean energy of the middle 80% of its filled states, over all its element's atoms, and its marks are the means around their 10% and 90% points. Its count includes its share of the bonds, so a formally empty shell has one too.", "Energies are from the Fermi level, and states are counted down to −12 eV, or −17 for Ge 4s and Ge 4p. A shell may have gaps between its marks, so its centre is a mean and needn't be a level. Weight in a distant band can pull a mark far out, and the centre too.", "Densities of states are of both spins, and are converged to about 5%, except beside narrow peaks and in dips. Those at the Fermi level are averaged over about 0.1 eV, so beside a steep edge they take in its tail.", "The rest of the states lies in shells that aren't named, such as most elements' outer s, or in no orbital, as between the atoms. Most metals' empty p shells aren't projected on, so their neighbours' counts and shares take in part of that weight.", "The empty d shell of Ca is projected on for the shares, and not for the counts.", "The d shell of Ca is wide enough to take in part of the neighbours' states, so its weight at the Fermi level can be too high."], "structure": {"cell": {"a": 4.116, "c": 25.559}, "sites": [["Ca", "4e", 0, 0, 0.1514], ["Cu", "4d", 0, 0.5, 0.25], ["Cu", "8g", 0, 0.5, 0.0523], ["Ge", "2a", 0, 0, 0], ["Ge", "4e", 0, 0, 0.3011], ["Ge", "4e", 0, 0, 0.3976]], "relaxed_in": "r²SCAN", "starting_structure": "a calculated one from the Open Quantum Materials Database"}, "values": {"filled_shells": {"Cu 3d": {"electrons_per_atom": 9.7, "centre_eV": -3.31, "lower_mark_eV": -4.3, "upper_mark_eV": -2.2}, "Ge 4s": {"electrons_per_atom": 1.5, "centre_eV": -8.94, "lower_mark_eV": -10.8, "upper_mark_eV": -2.9}, "Ge 4p": {"electrons_per_atom": 3.5, "centre_eV": -3.15, "lower_mark_eV": -6.1, "upper_mark_eV": -0.6}}, "states_at_the_fermi_level_per_eV_per_atom": 0.32, "mean_states_per_eV_per_atom_in_ranges_from_the_fermi_level": {"−1.5 to 0 eV": 0.46, "−0.3 to 0 eV": 0.37, "0 to 0.3 eV": 0.29, "0 to 1.5 eV": 0.24}, "shares_at_the_fermi_level_percent": {"Ge 4p": 54, "Cu 3d": 20, "Ca 3d": 12, "Ge 4s": 4, "the rest": 10}, "states_at_the_fermi_level_per_eV_per_atom_of_its_element": {"Ca 3d": 0.25, "Cu 3d": 0.14, "Ge 4s": 0.037, "Ge 4p": 0.45}}, "ground_state": {"method": "r²SCAN", "program": "our DFT code", "energy_above_hull_meV_per_atom": 32, "magnetic_order": "none"}, "notes_on_the_results": {"notes": ["Within 1.5 eV of the Fermi level the density of states, per eV and atom and averaged over about 0.1 eV, is highest (0.54) at the lower end of that range. Within 1.5 eV of the Fermi level it is lowest (0.17) at the upper end of that range."]}, "run_times": {"this_property": ["Our DFT code, r²SCAN single point with density of states, 2 runs (13 atoms, 9×9×9 k-mesh, 16×16×16 k-mesh for the density of states): 30 to 33 s each on 16 vCPUs (AMD EPYC).", "Of these, the runs added for the analysis of the shells (methods run: r²SCAN) used 8.0 vCPU-minutes.", "Of these, the runs added for the analysis of the Fermi level (methods run: r²SCAN) used 8.8 vCPU-minutes.", "A calculation may also rest on runs that weren't added for it."]}}